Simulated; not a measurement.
{"series": "A free film of polar orthorhombic (Pca2₁) ZrO2 with (001) faces, 6 layers of cations thick, at its crystal's own lattice, with n × (HF taken up) on each face of the cell", "what_changes": "the number n", "about": "These values are gathered from the members' own records, and the series may have further members that aren't given here. A pair of members is compared in the methods that have both. The methods disagree on it if two put it in opposite orders, each by more than any stated margin, and it's otherwise too close to tell if one is within that margin. Signs are counted likewise. A percentage is null where the mean size is within the margin. Agreement between methods doesn't show that they're right.", "quantities": [{"quantity": "the film's energy over the compound's usual crystal, against free HF at 0 K, in meV per cation", "methods_and_checks": ["Single points, in VASP unless another code is named, on r²SCAN+rVV10 structures that the learned potential PET-MAD searched, at 0 K with static nuclei. One-shot HSE06 is HSE06's energy and levels on r²SCAN+rVV10's orbitals, without self-consistency. It hasn't been checked against measurements. A search with twice the effort, from another seed, found a lower form, by over 0.02 J/m², in 3 of 34 films with an ending or moved ions that keep their phase. The largest gain was 0.09 J/m², or 8% of their mean surface energy. The records give the forms so found, but a film with no such start may have missed as much."], "members": [{"member": "n = 1", "note": "It has left its phase, as it was cut.", "r²SCAN+rVV10": 101.3, "r²SCAN": 56.1, "PBEsol": 63.1, "LDA": 64.4, "one-shot HSE06": 56.7, "HSE06": 55.8}, {"member": "n = 2", "note": "It has left its phase, as it was cut.", "r²SCAN+rVV10": -245.2, "r²SCAN": -263.9, "PBEsol": -230.9, "LDA": -315.3, "one-shot HSE06": -238.7, "HSE06": -239.6}], "agreement": {"margin": 3.0, "all methods": {"on_each_member's_sign": {"agree": 2, "disagree": 0}, "on_each_pair's_order": {"agree": 1, "disagree": 0}}, "r²SCAN against r²SCAN+rVV10": {"on_each_member's_sign": {"agree": 2, "disagree": 0}, "on_each_pair's_order": {"agree": 1, "disagree": 0}, "mean_difference": -31.9, "mean_absolute_difference_as_percent_of_the_mean_size": 18.4, "mean_absolute_difference_in_changes_between_members_as_percent_of_their_mean_size": 7.6}, "PBEsol against r²SCAN+rVV10": {"on_each_member's_sign": {"agree": 2, "disagree": 0}, "on_each_pair's_order": {"agree": 1, "disagree": 0}, "mean_difference": -12.0, "mean_absolute_difference_as_percent_of_the_mean_size": 15.2, "mean_absolute_difference_in_changes_between_members_as_percent_of_their_mean_size": 15.2}, "LDA against r²SCAN+rVV10": {"on_each_member's_sign": {"agree": 2, "disagree": 0}, "on_each_pair's_order": {"agree": 1, "disagree": 0}, "mean_difference": -53.5, "mean_absolute_difference_as_percent_of_the_mean_size": 30.9, "mean_absolute_difference_in_changes_between_members_as_percent_of_their_mean_size": 9.6}, "one-shot HSE06 against r²SCAN+rVV10": {"on_each_member's_sign": {"agree": 2, "disagree": 0}, "on_each_pair's_order": {"agree": 1, "disagree": 0}, "mean_difference": -19.0, "mean_absolute_difference_as_percent_of_the_mean_size": 14.7, "mean_absolute_difference_in_changes_between_members_as_percent_of_their_mean_size": 14.7}, "HSE06 against r²SCAN+rVV10": {"on_each_member's_sign": {"agree": 2, "disagree": 0}, "on_each_pair's_order": {"agree": 1, "disagree": 0}, "mean_difference": -20.0, "mean_absolute_difference_as_percent_of_the_mean_size": 14.7, "mean_absolute_difference_in_changes_between_members_as_percent_of_their_mean_size": 14.7}}}, {"quantity": "the film's gap, in eV", "methods_and_checks": ["Single points, in VASP unless another code is named, on r²SCAN+rVV10 structures that the learned potential PET-MAD searched, at 0 K with static nuclei. One-shot HSE06 is HSE06's energy and levels on r²SCAN+rVV10's orbitals, without self-consistency. The crystals' ionisation energies in HSE06, one-shot or self-consistent, against 9 from photoemission on oxides and GaN: 7% off on average (our mark is 10%), and 3 are too large in size; the changes between them are 71% off (mark 50%), and 24 of 27 go the right way. This missed our marks. A search with twice the effort, from another seed, found a lower form, by over 0.02 J/m², in 3 of 34 films with an ending or moved ions that keep their phase. The largest gain was 0.09 J/m², or 8% of their mean surface energy. The records give the forms so found, but a film with no such start may have missed as much. With hydrogen on the faces, the levels depend on which of several nearly tied arrangements is lowest. In 33 of our first 94 watered films with several forms, those within 0.1 eV of each other differed by over 0.5 eV in the vacuum's step, and by up to 1.9 eV, or 30% of an ionisation energy. One-shot gaps are wider than self-consistent ones by 10% in TiO2, 32% in CeO2, and within 5% of them in our other compounds that had both."], "members": [{"member": "n = 1", "note": "It has left its phase, as it was cut.", "r²SCAN+rVV10": 4.34, "one-shot HSE06": 5.55, "HSE06": 5.45}, {"member": "n = 2", "note": "It has left its phase, as it was cut.", "r²SCAN+rVV10": 4.54, "one-shot HSE06": 5.75, "HSE06": 5.66}], "agreement": {"margin": 0.05, "all methods": {"on_each_member's_sign": {"agree": 2, "disagree": 0}, "on_each_pair's_order": {"agree": 1, "disagree": 0}}, "one-shot HSE06 against r²SCAN+rVV10": {"on_each_member's_sign": {"agree": 2, "disagree": 0}, "on_each_pair's_order": {"agree": 1, "disagree": 0}, "mean_difference": 1.21, "mean_absolute_difference_as_percent_of_the_mean_size": 27.3, "mean_absolute_difference_in_changes_between_members_as_percent_of_their_mean_size": 0.0}, "HSE06 against r²SCAN+rVV10": {"on_each_member's_sign": {"agree": 2, "disagree": 0}, "on_each_pair's_order": {"agree": 1, "disagree": 0}, "mean_difference": 1.12, "mean_absolute_difference_as_percent_of_the_mean_size": 25.1, "mean_absolute_difference_in_changes_between_members_as_percent_of_their_mean_size": 5.0}}}, {"quantity": "the vacuum's level beside the polarisation's negative face, over that beside its positive one, in eV", "methods_and_checks": ["Single points, in VASP unless another code is named, on r²SCAN+rVV10 structures that the learned potential PET-MAD searched, at 0 K with static nuclei. One-shot HSE06 is HSE06's energy and levels on r²SCAN+rVV10's orbitals, without self-consistency. It hasn't been checked against measurements. A search with twice the effort, from another seed, found a lower form, by over 0.02 J/m², in 3 of 34 films with an ending or moved ions that keep their phase. The largest gain was 0.09 J/m², or 8% of their mean surface energy. The records give the forms so found, but a film with no such start may have missed as much. With hydrogen on the faces, the levels depend on which of several nearly tied arrangements is lowest. In 33 of our first 94 watered films with several forms, those within 0.1 eV of each other differed by over 0.5 eV in the vacuum's step, and by up to 1.9 eV, or 30% of an ionisation energy."], "members": [{"member": "n = 1", "note": "It has left its phase, as it was cut.", "r²SCAN+rVV10": 0.2, "r²SCAN": 0.2, "PBEsol": 0.19, "LDA": 0.19}, {"member": "n = 2", "note": "It has left its phase, as it was cut.", "r²SCAN+rVV10": 0.01, "r²SCAN": 0.01, "PBEsol": 0.0, "LDA": 0.01}], "agreement": {"margin": 0.05, "all methods": {"on_each_member's_sign": {"agree": 1, "disagree": 0, "too_close_to_tell": 1}, "on_each_pair's_order": {"agree": 1, "disagree": 0}}, "r²SCAN against r²SCAN+rVV10": {"on_each_member's_sign": {"agree": 1, "disagree": 0, "too_close_to_tell": 1}, "on_each_pair's_order": {"agree": 1, "disagree": 0}, "mean_difference": 0.0, "mean_absolute_difference_as_percent_of_the_mean_size": 0.0, "mean_absolute_difference_in_changes_between_members_as_percent_of_their_mean_size": 0.0}, "PBEsol against r²SCAN+rVV10": {"on_each_member's_sign": {"agree": 1, "disagree": 0, "too_close_to_tell": 1}, "on_each_pair's_order": {"agree": 1, "disagree": 0}, "mean_difference": -0.01, "mean_absolute_difference_as_percent_of_the_mean_size": 9.5, "mean_absolute_difference_in_changes_between_members_as_percent_of_their_mean_size": 0.0}, "LDA against r²SCAN+rVV10": {"on_each_member's_sign": {"agree": 1, "disagree": 0, "too_close_to_tell": 1}, "on_each_pair's_order": {"agree": 1, "disagree": 0}, "mean_difference": -0.005, "mean_absolute_difference_as_percent_of_the_mean_size": 4.8, "mean_absolute_difference_in_changes_between_members_as_percent_of_their_mean_size": 5.3}}}]}